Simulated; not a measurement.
{"material": "amorphous Hf₆₇Y₃₃ oxynitride with 28% N", "nominal_atomic_percent": {"Hf": 25.67, "N": 17.27, "O": 44.41, "Y": 12.65}, "how_its_cells_were_made": "The learned potential PET-MAD-S 1.6 cooled 6 melts of about 100 atoms (starting temperature 4200 to 4500 K) at 92 to 880 K/ps, with its pressure corrected to DFT's, to 45% of their starting temperature, and then to 300 K in a few ps. VASP, in r²SCAN+rVV10 without spin, then relaxed each glass's atoms and volume at 0 K. Springs kept the hot anions from pairing. So fast a quench leaves more disorder than a real glass has, and the composition may really crystallise or unmix.", "cell": "Number 5 of 6. One cell's values scatter about the glass's.", "atoms_in_the_cell": {"Hf": 27, "N": 18, "O": 45, "Y": 12}, "structure": {"method": "A learned potential's quench, last relaxed in r²SCAN+rVV10 by our DFT code.", "cubic_cell_side_angstrom": 11.217, "positions_angstrom": {"Hf": [[9.44, 5.83, 2.47], [3.06, 5.5, 3.66], [0.74, 3.35, 2.97], [8.96, 10.43, 2.27], [6.57, 4.38, 1.83], [3.86, 9.98, 7.55], [3.81, 8.3, 4.78], [3.49, 9.22, 1.85], [5.33, 2.62, 4.47], [1.71, 2.62, 5.93], [7.89, 7.2, 10.51], [6.17, 6.03, 4.79], [5.05, 5.49, 10.4], [2.54, 7.95, 9.59], [3.44, 3.08, 1.23], [7.32, 0.6, 7.2], [0.92, 2.07, 0.05], [10.7, 0.44, 5.17], [8.71, 2.51, 3.99], [6.75, 7.87, 2.02], [5.87, 1.15, 1.54], [4.76, 2.11, 9.48], [10.65, 6.98, 9.07], [0.67, 8.14, 3.37], [0.97, 8.53, 6.68], [10.14, 2.38, 7.72], [9.02, 8.35, 5.42]], "N": [[6.97, 2.63, 2.93], [4.42, 2.0, 2.73], [9.47, 0.76, 3.43], [3.1, 6.1, 10.31], [0.83, 1.63, 4.31], [5.35, 3.61, 0.33], [1.68, 4.35, 4.64], [1.78, 1.9, 1.84], [6.56, 6.26, 9.17], [2.68, 2.68, 10.46], [0.55, 7.87, 10.44], [4.0, 0.33, 8.81], [0.38, 1.07, 6.91], [2.81, 7.54, 3.05], [2.4, 4.61, 1.99], [8.84, 8.26, 9.05], [4.43, 8.58, 8.81], [10.02, 4.12, 3.72]], "O": [[0.91, 0.22, 10.58], [2.58, 9.51, 5.82], [8.45, 4.47, 1.17], [2.65, 2.65, 7.73], [8.78, 3.81, 8.4], [5.69, 7.85, 3.8], [1.35, 7.24, 5.17], [9.6, 10.82, 0.44], [10.91, 9.52, 5.22], [6.29, 2.14, 8.07], [1.48, 6.99, 7.96], [9.94, 6.99, 4.2], [7.42, 5.94, 3.18], [2.77, 9.23, 11.17], [5.11, 8.45, 1.09], [4.24, 6.38, 5.38], [1.86, 9.67, 8.21], [6.67, 10.4, 8.48], [6.89, 10.81, 2.29], [8.91, 0.78, 8.36], [10.49, 9.19, 2.37], [4.71, 4.16, 8.86], [5.01, 4.73, 3.43], [3.55, 1.97, 5.21], [9.51, 6.08, 10.49], [10.94, 2.4, 9.55], [6.24, 6.23, 0.77], [9.05, 1.82, 5.92], [7.46, 7.06, 6.01], [4.29, 11.08, 1.21], [8.08, 8.95, 3.62], [0.2, 3.86, 6.94], [4.22, 10.02, 3.68], [6.02, 0.99, 10.74], [6.4, 4.17, 5.65], [11.15, 3.76, 0.93], [8.6, 7.38, 1.35], [0.14, 6.57, 2.17], [10.37, 7.45, 6.86], [5.23, 9.24, 6.15], [1.63, 9.89, 2.53], [0.34, 5.1, 9.64], [6.35, 1.04, 5.33], [7.18, 9.07, 11.13], [8.02, 10.01, 6.13]], "Y": [[1.18, 5.77, 0.4], [8.53, 10.33, 9.83], [5.11, 10.07, 10.52], [9.62, 3.99, 10.49], [0.47, 9.72, 0.5], [2.74, 0.64, 3.41], [11.11, 5.46, 5.5], [6.76, 4.32, 7.84], [6.59, 8.23, 7.81], [1.76, 0.78, 8.69], [6.37, 10.2, 4.44], [2.25, 4.52, 8.73]]}}, "density": {"method": "The volume that VASP's r²SCAN+rVV10 gave after the learned potential's quench.", "known_error": "It was 4% from the measured density (root mean square) in 45 oxide glasses and dense films.", "g_per_cm3": 8.07}, "thermal_conductivity": {"method": "Calculated by the harmonic theory of Allen and Feldman, in r²SCAN+rVV10 without spin, by our plane-wave PAW DFT code. That relaxed the cell's atoms again at its volume, to 0.003 eV/Å, and found its force constants by perturbation theory, at 500 eV and Γ. They were interpolated to 4×4×4 wavevectors, with the long-ranged forces of the Born charges. A mode's diffusivity sums its couplings to the others by the heat flux, and we gave that sum's delta function a Gaussian's standard deviation of 1 meV, which is four spacings of the lower half of the modes. The modes have Bose–Einstein statistics, and the structure is frozen at every temperature. Anharmonicity, the long free paths of sound waves, any electrons' heat and a film's interfaces are left out.", "known_error": "It usually reads low, and it failed its check on films. For about 55 bulk oxide glasses at room temperature, it gave a median 0.8 of the measured value, and 0.65 to 1.1 for eight in ten. About a quarter of those were measured as diffusivities, which we multiplied by our own heat capacities. For 19 oxide and nitride films the median was 0.8 too, but that range was 0.5 to 1.6, and it predicted the changes between one laboratory's films no better than assuming none. In–Zn and In–Ga–Zn oxides read 0.45 to 0.75, and no oxide of Hf or Zr could be checked. Other temperatures are nearly unchecked, and the cold values can be much lower still, as Si₃N₄'s was at 100 K.", "cautions": ["Some of these results are doubtful; see the notes after them."], "at_300_k_w_per_m_k": 0.758, "along_x_y_and_z_at_300_k_w_per_m_k": [0.78, 0.705, 0.789], "by_temperature_w_per_m_k": {"100 K": 0.39, "150 K": 0.529, "200 K": 0.632, "250 K": 0.706, "300 K": 0.758, "400 K": 0.822, "500 K": 0.857, "600 K": 0.879}, "notes_on_the_results": {"cautions": ["In this cell, the Bragg reflections are near or over our limit for a glass, so there may be some crystalline order."]}}, "dielectric_response": {"method": "Perturbation theory in r²SCAN+rVV10 by our DFT code, on a shifted 2×2×2 mesh, with the ions' part from the harmonic modes at Γ. One soft mode can dominate that part in a cell.", "known_error": "These weren't themselves checked against measurements. In 356 oxide cells both constants were a median 2% above those of a method in VASP, whose static constant erred by about 25% against measured oxides. That one was 1.6 to 1.8 times too high for five of nine films with much La or Zr, and only 0.4 to 0.6 of the four highest measured constants, those of Nb₂O₅, SrTa₂O₆, LaLuO₃ and a bismuth borate.", "electronic_dielectric_constant": 4.85, "static_dielectric_constant": 18.0, "mean_born_charges_e": {"Hf": 4.66, "N": -3.05, "O": -2.57, "Y": 3.74}}, "notes_on_the_results": {"remarks": ["2 of the 6 melts showed Bragg peaks at first, and ended amorphous only when cooled again, faster."]}, "run_times": ["r²SCAN+rVV10 relaxation, perturbation theory with a field and Allen–Feldman sums in our DFT code (102 atoms): 975 s on 16 vCPUs (AMD EPYC)."]}